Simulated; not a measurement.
{"material": "NbB", "space_group": "Cmcm (63)", "method": "Plane-wave PAW DFT in our DFT code, on a perfect, fully ordered crystal, which may really be disordered, or stable only at another pressure or temperature. The main method, r²SCAN, relaxed it at 0 K within its space group, and searched its primitive cell for a lower electronic or magnetic state. Its Fermi surface is in r²SCAN, PBEsol, LAK (the meta-GGA of Lebeda, Aschebrock and Kümmel), HSE06 and r²SCAN with spin–orbit coupling, all from that structure and any moments, with no further search. Spin–orbit coupling is left out unless it's named. The interpolated bands were cut into sheets at a row of energies, for a thermal mean at 295 K, and Chambers's formula was summed over the electrons' semiclassical orbits on them, without magnetic breakdown. Except in any section on phonons, the scattering isn't calculated. Every state is assumed to have either the same mean free path λ or the same relaxation time, whose size then cancels from the weak-field Hall coefficient.", "definitions": "The Hall tensor R is that of E = (R B) × J, and is negative for electrons. Its mean is a third of its trace. The Hall density is 1/|eR|, from that mean, and counts the carriers only for a single round pocket. ρλ is the resistivity times an equal path, and its mean is that of the mean conductivity. The Hall mobility is the size of the mean R over the mean resistivity, so in an anisotropic metal it mixes directions. It's left out where the anisotropy is extreme, or puts it above the mobility for every choice of axes. The ballistic conductance is per area of the named plane. x lies along a, y in the plane of a and b, and z at right angles to both.", "tests": "Our tests, as shares of a Hall tensor's largest component (or of 0.5e-10 m³/C, if that is more), for assumed scattering: in the main method, finer meshes and sheets moved about 4,000 metals' tensors at 0 K by a median 0.3%, about one in 100 by over 10%, and the worst by 56%. Our own sum over the triangles stands in for the orbits where the usual sheets failed, where ρλ differs over tenfold between directions, or where the tensors at 0 and 295 K lie very far apart. In PBEsol, VASP with BoltzTraP2 repeated 131 cells of up to 8 atoms within a median 2.5% for equal paths and 5% for equal times, though a tenth were over about 20% off, and the worst 73%. The finer settings moved the mean transverse magnetoresistance at 100 T nm by a median 0.3% of itself and up to 20%, where it's over 0.001%. HSE06's k-mesh is twice as coarse as the others', and neither it nor the phonons' meshes were tested.", "lab_check": "Our Hall coefficients missed their lab check, which was fixed beforehand for equal paths. In 15 nonmagnetic compounds at room temperature, two of them silicides and none an aluminide, the main method's differed from the measured ones by a median 59%, with one sign wrong, and 5 of 14 elements' signs were wrong too. For equal times the compounds' differed by 57%, with no sign wrong. With the phonons' own scattering they differed by 39%, with no sign wrong, in the 14 that gave a value. Most of the measurements are of films or were read off figures, and three doubtful ones were left out. Other studies of three of our worst misses, which we looked for only afterwards, differ from those used by up to tenfold and lie nearer to ours, so these figures may overstate our errors up to twofold.", "series": ["The B–Nb system: Hall coefficients", "Crystals in Cmcm with 2 B and 2 X in the primitive cell: Hall coefficients"], "with_the_phonons'_scattering": {"method": "The linearised Boltzmann equation was solved at 295 K, at each functional's own 0 K lattice and without spin–orbit coupling, with harmonic phonons and their couplings from density-functional perturbation theory. It leaves out thermal expansion, anharmonicity, defects and all other scattering. The mean free path is ρλ over the resistivity, averaged over three axes.", "by_method": {"r²SCAN": {"Hall_coefficient_1e-10_m3_C": {"field along a": -4.96, "field along b": -2.93, "field along c": -7.6, "mean": -5.16}, "resistivity_uohm_cm": {"along a": 12.4, "along b": 8.71, "along c": 8.17, "mean": 9.44}, "mean_free_path_nm": 15.2, "Hall_mobility_cm2_V_s": 55.0, "cell_lengths_A": [3.298, 8.745, 3.167]}, "PBEsol": {"Hall_coefficient_1e-10_m3_C": {"field along a": -4.64, "field along b": -2.6, "field along c": -7.18, "mean": -4.81}, "resistivity_uohm_cm": {"along a": 11.4, "along b": 8.03, "along c": 7.52, "mean": 8.69}, "mean_free_path_nm": 16.1, "Hall_mobility_cm2_V_s": 55.0, "cell_lengths_A": [3.277, 8.69, 3.152]}, "RPBE": {"Hall_coefficient_1e-10_m3_C": {"field along a": -4.83, "field along b": -2.92, "field along c": -7.52, "mean": -5.09}, "resistivity_uohm_cm": {"along a": 13.1, "along b": 9.16, "along c": 8.57, "mean": 9.92}, "mean_free_path_nm": 14.5, "Hall_mobility_cm2_V_s": 51.0, "cell_lengths_A": [3.319, 8.797, 3.186]}}, "the_resistivity's_lab_check": "This method missed its lab check. At room temperature the main method differed from the measured phonon-limited resistivities of 10 compounds by a factor of 1.6 on average (7 too low). Studies of one compound can differ by 70%. It differed from 16 less certain values, most of which include defects' resistance, by a factor of 1.9 on average (15 too low)."}, "Hall_coefficient_at_295_K_for_assumed_scattering_1e-10_m3_C": {"r²SCAN": {"equal_mean_free_paths": {"field along a": -5.28, "field along b": -3.91, "field along c": -8.34, "mean": -5.84}, "equal_relaxation_times": {"field along a": -4.76, "field along b": -4.21, "field along c": -8.71, "mean": -5.89}}, "PBEsol": {"equal_mean_free_paths": {"field along a": -5.1, "field along b": -3.78, "field along c": -8.05, "mean": -5.64}, "equal_relaxation_times": {"field along a": -4.56, "field along b": -4.07, "field along c": -8.43, "mean": -5.68}}, "LAK": {"equal_mean_free_paths": {"field along a": -5.4, "field along b": -4.04, "field along c": -8.52, "mean": -5.98}, "equal_relaxation_times": {"field along a": -4.87, "field along b": -4.32, "field along c": -8.95, "mean": -6.05}}, "HSE06": {"equal_mean_free_paths": {"field along a": -5.57, "field along b": -4.09, "field along c": -8.57, "mean": -6.07}, "equal_relaxation_times": {"field along a": -5.07, "field along b": -4.2, "field along c": -9.0, "mean": -6.09}}, "r²SCAN with spin–orbit coupling": {"equal_mean_free_paths": {"field along a": -5.38, "field along b": -3.85, "field along c": -8.47, "mean": -5.9}, "equal_relaxation_times": {"field along a": -4.8, "field along b": -3.95, "field along c": -8.79, "mean": -5.85}}}, "its_mean_for_equal_paths": {"sign": "All 5 methods with a value have it negative, though they share that assumption.", "range_across_methods_1e-10_m3_C": 0.43, "as_percent_of_their_mean_size": 7.3}, "from_that_mean": {"r²SCAN": {"sign": "as of electrons", "Hall_density_1e22_per_cm3": 1.07, "Hall_density_per_atom": 0.122, "Hall_mobility_for_each_nm_of_path_cm2_V_s": 4.08}, "PBEsol": {"sign": "as of electrons", "Hall_density_1e22_per_cm3": 1.11, "Hall_density_per_atom": 0.126, "Hall_mobility_for_each_nm_of_path_cm2_V_s": 4.0}, "LAK": {"sign": "as of electrons", "Hall_density_1e22_per_cm3": 1.04, "Hall_density_per_atom": 0.119, "Hall_mobility_for_each_nm_of_path_cm2_V_s": 4.14}, "HSE06": {"sign": "as of electrons", "Hall_density_1e22_per_cm3": 1.03, "Hall_density_per_atom": 0.117, "Hall_mobility_for_each_nm_of_path_cm2_V_s": 4.16}, "r²SCAN with spin–orbit coupling": {"sign": "as of electrons", "Hall_density_1e22_per_cm3": 1.06, "Hall_density_per_atom": 0.121, "Hall_mobility_for_each_nm_of_path_cm2_V_s": 4.04}}, "by_band_in_r²SCAN_for_equal_paths": {"about": "The bands near the Fermi level, upwards in energy, but for those with next to no part. Two that a screw axis sticks together on a face of the zone count as one.", "bands": [{"percent_of_the_conductivity": 32.6, "part_of_the_mean_Hall_coefficient_1e-10_m3_C": 1.25}, {"percent_of_the_conductivity": 67.4, "part_of_the_mean_Hall_coefficient_1e-10_m3_C": -7.09}]}, "magnetoresistance": {"about": "The rise of the resistivity in a field, in % and to no finer than 0.001, for equal paths. It depends only on the field times the path. A mean is over fields and currents along x, y and z. These values have no lab check.", "transverse_mean": {"r²SCAN": {"100 T nm": 1.3, "1000 T nm": 47.0}, "PBEsol": {"100 T nm": 1.3, "1000 T nm": 46.0}, "LAK": {"100 T nm": 1.3, "1000 T nm": 48.0}, "HSE06": {"100 T nm": 1.3, "1000 T nm": 48.0}, "r²SCAN with spin–orbit coupling": {"100 T nm": 1.3, "1000 T nm": 49.0}}, "longitudinal_mean": {"r²SCAN": {"100 T nm": 0.85, "1000 T nm": 28.0}, "PBEsol": {"100 T nm": 0.83, "1000 T nm": 28.0}, "LAK": {"100 T nm": 0.87, "1000 T nm": 28.0}, "HSE06": {"100 T nm": 0.89, "1000 T nm": 28.0}, "r²SCAN with spin–orbit coupling": {"100 T nm": 0.8, "1000 T nm": 27.0}}, "in_r²SCAN_at_100_T_nm": {"field along x": {"current along x": 1.1, "current along y": 1.4, "current along z": 1.3}, "field along y": {"current along x": 1.8, "current along y": 0.66, "current along z": 1.4}, "field along z": {"current along x": 1.0, "current along y": 0.85, "current along z": 0.78}}}, "Fermi_surface": {"r²SCAN": {"rho_lambda_1e-16_ohm_m2": {"along a": 19.0, "along b": 12.9, "along c": 12.6, "mean": 14.3}, "mean_speed_1e5_m_s": 7.01, "ballistic_conductance_1e15_S_m2": {"(001)": 0.573, "(100)": 0.45, "(010)": 0.561, "(110)": 0.465, "(101)": 0.501, "(011)": 0.573, "(111)": 0.506}}, "PBEsol": {"rho_lambda_1e-16_ohm_m2": {"along a": 18.7, "along b": 12.8, "along c": 12.4, "mean": 14.1}, "mean_speed_1e5_m_s": 6.66, "ballistic_conductance_1e15_S_m2": {"(001)": 0.582, "(100)": 0.457, "(010)": 0.569, "(110)": 0.472, "(101)": 0.508, "(011)": 0.582, "(111)": 0.513}}, "LAK": {"rho_lambda_1e-16_ohm_m2": {"along a": 19.3, "along b": 13.1, "along c": 12.6, "mean": 14.5}, "mean_speed_1e5_m_s": 7.06, "ballistic_conductance_1e15_S_m2": {"(001)": 0.569, "(100)": 0.445, "(010)": 0.554, "(110)": 0.46, "(101)": 0.497, "(011)": 0.569, "(111)": 0.502}}, "HSE06": {"rho_lambda_1e-16_ohm_m2": {"along a": 19.5, "along b": 13.2, "along c": 12.8, "mean": 14.6}, "mean_speed_1e5_m_s": 7.88, "ballistic_conductance_1e15_S_m2": {"(001)": 0.563, "(100)": 0.439, "(010)": 0.55, "(110)": 0.454, "(101)": 0.492, "(011)": 0.563, "(111)": 0.497}}, "r²SCAN with spin–orbit coupling": {"rho_lambda_1e-16_ohm_m2": {"along a": 19.3, "along b": 13.2, "along c": 12.8, "mean": 14.6}, "mean_speed_1e5_m_s": 6.91, "ballistic_conductance_1e15_S_m2": {"(001)": 0.562, "(100)": 0.441, "(010)": 0.552, "(110)": 0.457, "(101)": 0.492, "(011)": 0.562, "(111)": 0.497}}}, "at_0_K": {"Hall_coefficient_1e-10_m3_C": {"r²SCAN": {"equal_mean_free_paths": {"field along a": -5.3, "field along b": -3.73, "field along c": -8.29, "mean": -5.77}, "equal_relaxation_times": {"field along a": -4.77, "field along b": -4.18, "field along c": -8.69, "mean": -5.88}}}, "largest_change_of_a_component_with_finer_meshes_and_sheets_in_r²SCAN": {"equal_mean_free_paths": {"1e-10_m3_C": 0.009, "percent_of_the_largest_component": 0.1}, "equal_relaxation_times": {"1e-10_m3_C": 0.009, "percent_of_the_largest_component": 0.1}}}, "copper_calculated_likewise": {"Hall_coefficient_at_295_K_1e-10_m3_C": {"with_the_phonons'_scattering": {"r²SCAN": -0.399, "PBEsol": -0.389, "RPBE": -0.477}, "equal_mean_free_paths": {"r²SCAN": -0.357, "PBEsol": -0.358, "LAK": -0.35, "HSE06": -0.375}, "equal_relaxation_times": {"r²SCAN": -0.452, "PBEsol": -0.453, "LAK": -0.444, "HSE06": -0.472}}, "transverse_magnetoresistance_at_100_T_nm_percent": {"r²SCAN": 0.027, "PBEsol": 0.027, "LAK": 0.027, "HSE06": 0.028}}, "structure_in_r²SCAN": {"conventional_cell": {"lengths_A": [3.2981, 8.745, 3.1668], "angles_deg": [90.0, 90.0, 90.0]}, "primitive_vectors_A": [[1.6491, -4.3725, 0.0], [1.6491, 4.3725, 0.0], [0.0, 0.0, 3.1668]], "fractional_sites": [["Nb", 0.8547, 0.1453, 0.25], ["Nb", 0.1453, 0.8547, 0.75], ["B", 0.5583, 0.4417, 0.25], ["B", 0.4417, 0.5583, 0.75]]}, "run_times": ["r²SCAN relaxation of the crystal, with a search for lower electronic states, in our DFT code (4 atoms): 87 s on 32 vCPUs (Intel Xeon).", "r²SCAN Fermi sheets at 295 K, with their orbits in a magnetic field, in our DFT code (4 atoms): 520 s on 16 vCPUs (Intel Xeon).", "r²SCAN Fermi sheets at 0 K, with their orbits in a magnetic field, in our DFT code, 2 runs (4 atoms): 18 to 61 s each on 16 vCPUs (AMD EPYC, Intel Xeon).", "PBEsol Fermi sheets at 295 K, with their orbits in a magnetic field, in our DFT code (4 atoms): 112 s on 16 vCPUs (Intel Xeon).", "LAK Fermi sheets at 295 K, with their orbits in a magnetic field, in our DFT code (4 atoms): 145 s on 16 vCPUs (Intel Xeon).", "HSE06 Fermi sheets at 295 K, with their orbits in a magnetic field, in our DFT code (4 atoms): 144 s on 16 vCPUs (AMD EPYC).", "r²SCAN with spin–orbit coupling Fermi sheets at 295 K, with their orbits in a magnetic field, in our DFT code (4 atoms): 156 s on 16 vCPUs (Intel Xeon).", "r²SCAN phonons and their Hall coefficient, in our DFT code (4 atoms): 1,594 s on 32 vCPUs (AMD EPYC 9755).", "PBEsol relaxation of the crystal, with a search for lower electronic states, in our DFT code (4 atoms): 129 s on 32 vCPUs (Intel Xeon).", "PBEsol phonons and their Hall coefficient, in our DFT code (4 atoms): 1,143 s on 32 vCPUs (Intel Xeon).", "RPBE relaxation of the crystal, with a search for lower electronic states, in our DFT code (4 atoms): 79 s on 32 vCPUs (AMD EPYC).", "RPBE phonons and their Hall coefficient, in our DFT code (4 atoms): 1,069 s on 32 vCPUs (AMD EPYC 9755)."]}